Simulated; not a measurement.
{"formula": "Ti2AuGa2", "space_group": "P4/mbm", "property": "optical response and colour of a metal", "method": {"name": "r²SCAN", "program": "dft", "known_error": "In our tests on 21 metals, its reflectance near 633 nm missed the measured one by 4 percentage points in the median, but by 19 to 28 in copper, TiN and AuAl₂, and in an earlier test by 38 in VN."}, "notes": ["The spectrum is that of independent particles, without local fields or spin–orbit coupling. The free electrons' damping isn't calculated, but taken as 0.1 eV. The transitions between bands are smeared by 0.1 eV, and their lifetimes, which would smooth peaks and dips, are left out.", "A reflectance is a flat surface's at normal incidence, and the colour is that of its mirror reflection in daylight. They and ε are means over polarisations. The film is free-standing and has that mean ε, and the sunlight is AM1.5G. The sphere is far smaller than the wavelength, and a value for a range is a mean over photon energy.", "r²SCAN puts the filled d bands of Au too high, so any transitions from them begin too low, in a true metal by some tenths of an eV.", "The lowest plasmon is taken as the first energy at which ε₁ rises through zero with an ε₂ under 2, or under 5 if that zero is sharp. The strongest peak of energy loss can lie far higher. Over 8 eV ε₁ often grazes zero, so the plasmon can be many eV wide, and another zero could have counted. Its energy hasn't been tested against measurement."], "structure": {"cell": {"a": 6.452, "c": 3.912}, "sites": [["Ti", "4g", 0.1627, 0.6627, 0], ["Au", "2b", 0, 0, 0.5], ["Ga", "4h", 0.3653, 0.8653, 0.5]], "relaxed_in": "r²SCAN", "starting_structure": "a calculated one from the Alexandria database"}, "values": {"unscreened_plasma_energy_of_free_electrons_eV": 2.28, "least_unscreened_plasma_energy_over_polarisations_eV": 1.72, "polarisation_of_plasmon_and_onset": "along c", "lowest_plasmon_eV": 14.62, "interband_onset_eV": null, "reflectance_percent": {"450 nm": 49, "550 nm": 51, "633 nm": 50, "650 nm": 50}, "permittivity_at_633_nm": {"ε1": 7.2, "ε2": 23}, "interband_ε2": {"0.5 eV": 53, "0.75 eV": 33, "1 eV": 31, "1.25 eV": 24, "1.5 eV": 23, "2 eV": 23, "3 eV": 15, "5 eV": 11}, "colour_CIELAB": {"L*": 77, "a*": -2, "b*": 2, "C*": 3}, "sunlight_absorbed_by_an_opaque_piece_percent": 48, "daylight_through_a_10_nm_film_percent": 21, "width_of_hyperbolic_range_eV": 0.0, "absorption_of_a_small_sphere_in_water_um2_per_um3": {"400 to 700 nm": 13, "700 to 1350 nm": 5.0}, "mean_interband_ε2_from_800_to_2500_nm": 31}, "ground_state": {"method": "r²SCAN", "program": "dft", "energy_above_hull_meV_per_atom": 31, "magnetic_order": "none"}, "notes_on_the_results": {"notes": ["The free electrons' plasma energy is 2.28 eV (1.7 across c and 3.1 along c). The plasmon is given for light polarised along c, where the crystal conducts best. That polarisation's ε₁ first rises through zero at 1.10 eV, but with an ε₂ of 21 that is too damped to count as a plasmon. The lowest zero that is sharp, or has little loss, is the plasmon at 14.62 eV.", "Up to 8 eV, the mean ε₂ of the transitions between bands has local peaks of 55 at 0.5 eV and 14 at 5.7 eV. For light polarised along c, the ε₂ of the transitions between bands is already over 1 at 0.3 eV, the lowest energy that is looked at, so no onset is given. A clear window, in which it stays under 1 just above the plasmon, is looked for only where the plasmon lies under 5 eV.", "At 633 nm, by axis, ε is 7.0 + 29i across c and 7.4 + 11i along c. Depending on the polarisation, it reflects 56% across c and 38% along c, a contrast of 19 points by the unrounded values.", "The absorption of a small sphere of it in water has no strong, clear peak between 0.5 and 5 eV, but rises to 35 μm² per μm³ by 5 eV. The sphere's plasmon needs ε₁ near −3.5 and a small ε₂.", "From 2.34 eV to 3.23 eV, ε₁ is negative for one polarisation and positive for another, and that is the widest of several such stretches. But to count as hyperbolic it has to be larger in size than ε₂ in both, and no such range is 0.05 eV wide. Within that stretch it comes nearest at 2.56 eV, where ε is −3.4 + 18i across c and 7.8 + 15i along c."]}, "run_times": {"this_property": ["r²SCAN single point with independent-particle optics (10 atoms, 350 k-points, 175-point k-mesh for the optics, 141 bands, k·p interpolation between the k-points): 66 s on 4 vCPUs (AMD EPYC)."]}}